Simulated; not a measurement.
{"formula": "Na3YSc2Te6", "space_group": "C2/m", "property": "orbital make-up of the electronic states", "method": {"name": "r²SCAN+rVV10, with Löwdin's projections of the states", "program": "our DFT code", "known_error": "In our tests on 61 crystals, our DFT code and VASP agreed within 0.05 eV on a centre and 1 point on a share nine times in ten, but another choice of orbitals often changes a share by 10 to 60% of itself, and typically moves a centre by 0.1 eV, or by 0.3 for an early metal's d and 0.7 for a metal's p."}, "notes": ["Our DFT code projects the states on free atoms' orbitals, made orthogonal by Löwdin's method, and our own script averages over energy, so counts and shares are approximate.", "A shell's centre is the mean energy of the middle 80% of its filled states, over all its element's atoms, and its marks are the means around their 10% and 90% points. Its count includes its share of the bonds, so a formally empty shell has one too.", "Energies are from the valence-band top, and states are counted down to −17 eV. A shell may have gaps between its marks, so its centre is a mean and needn't be a level. Weight in a distant band can pull a mark far out, and the centre too.", "The shares of the highest filled and the lowest empty state are means over any states that are degenerate with them. Those within 0.3 eV can differ, since a flatter band nearby can outweigh that state.", "The rest of the states lies in shells that aren't named, such as most elements' outer s, or in no orbital, as between the atoms. Most metals' empty p shells aren't projected on, so their neighbours' counts and shares take in part of that weight.", "The d shells of Y and Sc are wide enough to take in part of the neighbours' states, so their weight in the filled states can be too high.", "These states are calculated without spin–orbit coupling, which would split Te 5p.", "The remaining notes are on the crystal's structure and ground state.", "Without spin–orbit coupling, a narrow gap in r²SCAN+rVV10 of a compound of Sb, Te, Hg or Tl can be too wide as well as too narrow.", "With spin–orbit coupling a gap in r²SCAN+rVV10 is usually too narrow, so it needn't be nearer the real one than the gap without."], "structure": {"cell": {"a": 7.405, "b": 12.828, "c": 7.816, "beta": 108.43}, "sites": [["Na", "2a", 0, 0, 0], ["Na", "4g", 0, 0.3376, 0], ["Y", "2d", 0, 0.5, 0.5], ["Sc", "4h", 0, 0.1674, 0.5], ["Te", "4i", 0.2304, 0, 0.7266], ["Te", "8j", 0.2484, 0.3275, 0.7274]], "relaxed_in": "r²SCAN+rVV10", "starting_structure": "a calculated one from the Alexandria database"}, "values": {"filled_shells": {"Y 4d": {"electrons_per_atom": 1.9, "centre_eV": null, "lower_mark_eV": null, "upper_mark_eV": -1.3}, "Sc 3d": {"electrons_per_atom": 1.6, "centre_eV": null, "lower_mark_eV": null, "upper_mark_eV": -1.3}, "Te 5s": {"electrons_per_atom": 1.8, "centre_eV": -10.54, "lower_mark_eV": -11.0, "upper_mark_eV": -9.8}, "Te 5p": {"electrons_per_atom": 4.9, "centre_eV": -2.11, "lower_mark_eV": -3.5, "upper_mark_eV": -0.9}}, "shares_within_0.3_eV_of_the_valence_band_top_percent": {"Te 5p": 94, "Sc 3d": 3, "Y 4d": 1, "the rest": 1}, "shares_within_0.3_eV_of_the_conduction_band_bottom_percent": {"Sc 3d": 66, "Y 4d": 18, "Te 5p": 6, "the rest": 9}, "shares_of_the_highest_filled_state_percent": {"Te 5p": 99, "the rest": 1}, "shares_of_the_lowest_empty_state_percent": {"Sc 3d": 64, "Y 4d": 21, "Te 5p": 5, "the rest": 10}}, "ground_state": {"method": "r²SCAN+rVV10", "program": "our DFT code", "energy_above_hull_meV_per_atom": 5, "magnetic_order": "none"}, "notes_on_the_results": {"notes": ["Part of Y 4d lies far down, among the s bands, which pull its lower mark down to −9.2 eV, and can pull its centre too, which comes out at −2.84 eV, so neither is given as a value.", "Part of Sc 3d lies far down, among the s bands, which pull its lower mark down to −6.5 eV, and can pull its centre too, which comes out at −2.15 eV, so neither is given as a value."]}, "run_times": {"this_property": ["Our DFT code, r²SCAN+rVV10 single point with density of states (12 atoms, 4×4×4 k-mesh, 648-point k-mesh for the density of states): 67 s on 16 vCPUs (Intel Xeon)."]}}